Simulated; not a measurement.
{"formula": "Ag2InGaO4", "space_group": "P-3m1", "property": "point defect", "of": {"defect": "Mg on In's site"}, "method": {"name": "r²SCAN supercell at one k-point, searched from several starting structures in PBEsol, relaxed in VASP, given its energies by single points in our DFT code, corrected for its size, and set against HSE06's band edges", "program": "VASP 6.6.1 for the supercells' structures, with our DFT code for their energies, our DFT code for the band edges and the permittivity, and pydefect 0.10.1 for the correction", "known_error": "Twenty-four acceptors' levels were 0.26 eV from measured ones on average, and mostly too deep; formation energies were 0.5 eV off for Schottky and Frenkel pairs, nearly all in halides, and a like calculation of neutral oxygen vacancies was 0.8 eV off. All those tests but the oxygen vacancies' had VASP's energies for the supercells, and not our DFT code's. The cells weren't relaxed again in our DFT code, which would usually change the energies only slightly."}, "notes": ["Charges from +1 to −1 were calculated, in a supercell of 96 atoms whose images lie 10.8 Å apart. There, at one mean-value k-point, away from Γ, VASP relaxed eight defect structures with PBEsol, and then, with r²SCAN, the best at each charge that the defect held. A relaxation stops, often at its first step in the second functional, once it is predicted to gain under 4 meV more in the first or 8 meV in the second, and that gain is counted. One that runs out of steps may have up to 50 meV left. The size correction (after Kumagai and Oba) uses a static permittivity of 7.8 to 11.2 by axis.", "The remaining notes are on the crystal's structure and ground state.", "r²SCAN puts Cu's and Ag's filled d levels too high, so such a compound's gap is typically 0.8 to 1.5 eV too narrow, and can close."], "caution": "Some of these results are doubtful; see the notes after them.", "structure": {"cell": {"a": 3.129, "c": 12.581}, "sites": [["Ag", "2d", "1/3", "2/3", 0.2575], ["In", "1a", 0, 0, 0], ["Ga", "1b", 0, 0, 0.5], ["O", "2d", "1/3", "2/3", 0.0915], ["O", "2d", "1/3", "2/3", 0.4242]], "relaxed_in": "r²SCAN", "starting_structure": "a calculated one from the Open Quantum Materials Database"}, "values": {"host_band_gap_eV": 1.75, "stable_charges": [0, -1], "transition_levels": [{"charges": "0/-1", "above_valence_band_eV": 0.15, "below_conduction_band_eV": 1.6, "kind": "probably a shallow acceptor"}], "formation_energy_with_fermi_level_at_valence_band_top_eV": {"0": 1.09, "-1": 1.23}, "formation_energy_with_fermi_level_in_mid_gap_eV": 0.36, "growth_for_these_energies": {"chemical_potentials_from_elements_at_0_K_eV": {"Mg": -5.37, "In": -3.59}, "in_equilibrium_with": ["the phases into which the crystal would decompose, in its place", "elemental Ag", "solid AgGaO₂ from the Materials Project", "solid AgInO₂ from the Materials Project", "solid In₂O₃ from the Materials Project", "solid MgGa₂O₄ from OQMD"]}, "unpaired_electrons": {"0": 1, "-1": 0}}, "ground_state": {"method": "r²SCAN", "program": "our DFT code", "energy_above_hull_meV_per_atom": 49, "magnetic_order": "none"}, "notes_on_the_results": {"notes": ["Aligned by the mean electrostatic potential, HSE06's valence-band top lies 0.67 eV below r²SCAN's, and its conduction-band bottom 0.24 eV above r²SCAN's, whose gap is 0.84 eV with the supercell's settings. Unless it is said below, a deep level stays put while those edges move, so its depth changes by that edge's shift.", "The formation energies and levels are from single points in our DFT code with r²SCAN, at the same k-point, on the structures that VASP relaxed: the perfect cell's and the defect's at charges of 0 and −1. The elements' energies are our DFT code's too, as the chemical potentials are. The structures, the spins and the orbitals that decide which states count are VASP's. So are r²SCAN's own gap and band edges above.", "At a charge of 0 the hole has a wide orbital made of the band's own states, so that hole's energy is counted from the valence-band top, and moves with it from r²SCAN to HSE06.", "At a charge of −1, it has 6 O at 2.07 Å, where In had 6 O at 2.14 Å. At a charge of 0, with one unpaired electron, it has 6 O at 2.07 Å, where In had 6 O at 2.14 Å.", "By these energies the crystal can't form from O₂ at 1000 K and 1 bar (−1.10 eV for O), so, of the growths that its competing phases allow, the one that needs the least of that gas is taken, whether or not it is the best. These energies put the crystal 49 meV per atom above its competing phases of other formulas, so it is taken as level with them, which narrows the chemical potentials' range or fixes them.", "With the Fermi level less than 0.52 eV below the conduction-band bottom its energy is below zero, so it would form until it had pushed the Fermi level back.", "The level (0/−1) is probably shallow, since nearly all of its depth is the correction for the cell's size. Only the nearest neighbours are listed, so longer bonds may be left out."]}, "run_times": {"this_property": ["Our DFT code, r²SCAN single point, 4 runs: from 5 s (8 atoms, 144 k-points) to 3.0 min (96 atoms, 1 k-point, spin-polarised) on 4 vCPUs (Intel Xeon), summing to 5.2 min.", "Our DFT code, HSE06 single point with band energies (8 atoms, 225 k-points, bands at 2 k-points): 49 s on 16 vCPUs (AMD EPYC).", "Our DFT code, r²SCAN single point with band energies (8 atoms, 225 k-points, bands at 4 k-points): 5 s on 4 vCPUs (Intel Xeon).", "Our DFT code, r²SCAN DFPT Γ-point phonons, permittivity and Born charges with their ground state (8 atoms, 225 k-points, further k-points of its own for the field's response): 2.6 min on 4 vCPUs (Intel Xeon Platinum 8488C).", "pydefect, finite-size charge corrections, 9 runs: 2 to 3 s each on 4 vCPUs, summing to 22 s.", "Its runs, timed or not, include those on the perfect crystal, and any on an element, but not those behind its hull of competing phases."]}}